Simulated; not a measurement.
{"formula": "PdZrSe2", "space_group": "P2_1/c", "property": "spin–orbit splittings at the band edges", "method": {"name": "r²SCAN with spin–orbit coupling", "program": "dft", "known_error": "In our tests on 11 semiconductors with no atom heavier than tellurium, r²SCAN's split-off energies were typically 5% under the measured ones (in Carrier and Wei, arXiv:cond-mat/0403409), while its gaps are usually too narrow, and its spin splittings have had only one test against measurement (Sakano et al., arXiv:1205.3005)."}, "notes": ["The bands, and so the gap, were made self-consistent with spin–orbit coupling, with no atom moved.", "The crystal has an inversion, which with time reversal keeps every level twofold, so no band's spins are split."], "caution": "The crystal's structure or ground state is in some doubt; see the notes after the results.", "structure": {"cell": {"a": 7.5, "b": 6.775, "c": 8.364, "beta": 118.32}, "sites": [["Pd", "4e", 0.114, 0.1626, 0.06], ["Zr", "4e", 0.0523, 0.5477, 0.8183], ["Se", "4e", 0.2247, 0.7084, 0.1681], ["Se", "4e", 0.3184, 0.2433, 0.3933]], "relaxed_in": "r²SCAN+rVV10", "starting_structure": "a calculated one from the Alexandria database"}, "values": {"r²SCAN_gap_without_the_coupling_eV": 0.26, "r²SCAN_gap_with_the_coupling_eV": 0.25, "valence_top_at": "Γ", "conduction_bottom_at": "Γ", "valence_spin_splitting_meV": 0, "valence_spin_splitting_coefficient_α_eV_Å": 0, "conduction_spin_splitting_meV": 0, "conduction_spin_splitting_coefficient_α_eV_Å": 0}, "ground_state": {"method": "r²SCAN+rVV10", "program": "dft", "energy_above_hull_meV_per_atom": 139, "magnetic_order": "none"}, "notes_on_the_results": {"notes": ["Without the coupling, neither edge is a threefold level that lies clear of the other bands, so no split-off energy is given.", "The remaining notes are on the crystal's structure and ground state.", "In r²SCAN+rVV10, a gap as narrow as this crystal's is often half the real one, or less."]}, "run_times": {"this_property": ["r²SCAN single point (16 atoms, 30 k-points): 15 s on 4 vCPUs (AMD EPYC).", "r²SCAN single point (16 atoms, 120 k-points): 13 s on 16 vCPUs (AMD EPYC).", "r²SCAN single point with band energies (16 atoms, 72 k-points, bands at 120 k-points): 26 s on 16 vCPUs (AMD EPYC).", "r²SCAN single point with band energies (16 atoms, 72 k-points, bands at 5 k-points): 26 s on 4 vCPUs (AMD EPYC).", "r²SCAN+SOC single point with band energies (16 atoms, 40 k-points, with a search for the band edges over many further k-points): 31 s on 16 vCPUs (AMD EPYC).", "Together these used 21 vCPU-minutes."]}}